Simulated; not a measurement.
{"formula": "LaPd8Bi2", "space_group": "Immm", "property": "plasma frequency and Fermi velocity", "method": {"name": "r²SCAN", "program": "The DFT code and BoltzTraP2 26.3.1", "known_error": "In our tests on 28 metals, its plasma frequencies missed the measured ones by 13% in the median and were mostly too high, most of all in the magnets Fe and FeSn, at 1.7 and 2.6 times the measured."}, "notes": ["BoltzTraP2 interpolated the bands from 454 irreducible k-points. The sums over the Fermi surface are at 300 K, without spin–orbit coupling. The plasma frequency is Drude's, unscreened. All electrons are taken to have one mean free path λ, which isn't calculated. Correlations that make electrons heavier are left out."], "values": {"plasma_frequency_eV": 3.13, "rms_fermi_velocity_1e5_m_per_s": 4.07, "resistivity_times_mean_free_path_1e-16_ohm_m2": 22.7, "lowest_plasma_frequency_eV": 2.24, "highest_plasma_frequency_eV": 3.54, "resistivity_times_mean_free_path_along_best_axis_1e-16_ohm_m2": 18.9, "resistivity_times_mean_free_path_along_worst_axis_1e-16_ohm_m2": 37.4}, "structure": {"cell": {"a": 5.076, "b": 5.691, "c": 14.385}, "sites": [["La", "2a", 0, 0, 0], ["Pd", "4f", 0.2524, 0.5, 0], ["Pd", "4i", 0, 0, 0.1909], ["Pd", "8l", 0, 0.2604, 0.3613], ["Bi", "4j", 0.5, 0, 0.319]], "relaxed_in": "r²SCAN", "starting_structure": "a calculated one from the Alexandria database"}, "ground_state": {"method": "r²SCAN", "program": "dft", "energy_above_hull_meV_per_atom": 104, "magnetic_order": "none"}, "notes_on_the_results": {"notes": ["The plasma frequency is 3.54 eV along c, 3.43 along a and 2.24 along b, with a root mean square of 3.13. On their own k-mesh, these sums have 0.43 states per eV and atom at the Fermi level.", "The resistivity times λ is 18.9 × 10⁻¹⁶ Ω m² along a, 19.0 along c and 37.4 along b, with a harmonic mean of 22.7."]}, "run_times": {"this_property": ["r²SCAN single point with band energies, 5 runs (11 atoms, 200 k-points): from 8 s (bands at 77 k-points) to 35 s (bands at 320 k-points) on 16 vCPUs, summing to 90 s.", "BoltzTraP2, band interpolation and Boltzmann transport, 3 runs (11 atoms, 6 bands): from 3 s (77 irreducible k-points) to 3 s (454 irreducible k-points) on 4 vCPUs (AMD EPYC), summing to 9 s.", "Together these used 25 vCPU-minutes."]}}